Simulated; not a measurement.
{"material": "AuCu₃ on InGaP₂(001)", "family": "metallic compounds on III–V and II–VI semiconductors", "design": {"semiconductor": "InGaP2", "face": "(001)", "contact": "AuCu3"}, "name": "AuCu₃ on InGaP₂(001)", "semiconductor": "InGaP2", "semiconductor_face": "(001)", "contact": "AuCu3", "contact_structure": "relaxed from COD 9013496", "contact_space_group": "Pm-3m", "spin": "none, so any magnetic order is left out", "terminating_element": null, "segregated_element": null, "method": "Periodic cells of alternating semiconductor and contact, each with two interfaces and its own orientation of the contact, which takes the strain. The learned potential PET-MAD chose each cell's endings and arrangement. Our DFT code then relaxed all but the semiconductor's middle in r²SCAN (PAW, 480 eV). A barrier joins r²SCAN's Fermi level to the bulk's HSE06 band edges through the electrostatic potential in that middle, with spin–orbit coupling in the valence edge. It and the interface energy are means of the cell's two interfaces. The interface energy is against the bulk semiconductor and the strained contact, whose strain energy is the learned potential's, at the chemical potentials given, which are in the middle of any range that is left free, and against the pure element for any added atoms. That with no reservoir has each cell at the potentials that favour it least, of those that the two crystals allow with the difference between the two mixed elements held as given. A relaxation has settled once its forces are under 0.12 eV/Å and the next step promises under 0.03 eV, or once they are under 0.35 eV/Å and two steps have gained under 0.03 eV.", "check_against_measurements": {"summary": "This method failed its comparison with measurements on such contacts. Against 47 published barriers of cleanly laid contacts on III–V crystals, nearly all pure metals and two on an antimony-covered face, it was 0.30 eV off (root mean square), and 0.19 eV too low on average. The difference between two contacts on one crystal was 0.22 eV off, which is worse than the 0.17 eV of predicting none, though the difference between two semiconductors under one metal did beat that. These compounds, the ordered alloys and interface energies are unchecked. So these values are this method's, and aren't known to be a real contact's.", "properties": {}}, "notes": ["every interface is clean and at 0 K; the search lets the outer 3 to 4 Å of each crystal mix, which for a reactive metal can take up most or all of the contact, as that may be only 11 Å thick", "the search is short and can miss the lowest arrangement, and the barriers have no image lowering or band bending", "the k-mesh is shifted to leave out the zone's centre, so states at a band's very edge aren't sampled; a negative barrier means that the Fermi level lies in the band, and its size is rough", "VASP supplied the band edges' small steps from the k-mesh to the true extrema, and the spin–orbit shift", "the two mixed elements' chemical potentials differ as the energies of formation of InP and GaP do, or as nearly as the contact allows", "InGaP₂ is an ordered crystal, which stands for the alloy with equal parts"], "caution": "Some of these results are doubtful; see the notes after them.", "electron_barrier_eV": 1.03, "hole_barrier_eV": 0.7, "hse06_band_gap_eV": 1.73, "interface_energy_J_per_m2": 0.79, "interface_energy_with_no_reservoir_J_per_m2": 0.96, "values_are": "means over the cells", "cells_without_a_result": 0, "barrier_standard_error_eV": 0.1, "barrier_standard_error_is": "from the 0.14 eV by which such a contact's cells usually scatter", "chemical_potentials_against_the_elements_eV": {"In": -0.35, "Ga": -0.64, "P": -0.35, "Au": -0.08, "Cu": -0.03}, "cells": [{"contact_face": "(110)", "contact_strains_percent": [1.7, -4.2], "area_angstrom2": 96.1, "formula": "Au33Cu80Ga24In30P51", "electron_barrier_eV": 0.99, "hole_barrier_eV": 0.74, "interface_energy_J_per_m2": 0.85, "rough_electron_barriers_at_the_semiconductors_upper_and_lower_faces_from_the_field_in_its_middle_eV": [1.08, 0.91], "k_mesh": [4, 4, 1], "largest_force_eV_per_angstrom": 0.056, "relaxation_settled": true, "thickest_mixed_layer_angstrom": 0.3, "contact_atoms": 113, "contact_atoms_over_3.6_angstrom_from_the_semiconductors": 82, "structure_from_the_learned_potential": {"lattice_angstrom": [[4.002, 8.004, 0.0], [-8.004, 8.004, 0.0], [-1.101, 1.397, 41.125]], "species": ["Au", "Au", "Au", "Cu", "Cu", "Au", "Cu", "Cu", "Cu", "Au", "Cu", "Cu", "Cu", "Cu", "Cu", "Cu", "Cu", "Cu", "Cu", "Cu", "Au", "Cu", "Cu", "Cu", "Cu", "Au", "Au", "Cu", "Au", "Au", "P", "P", "P", "Au", "In", "In", "In", "In", "In", "In", "P", "P", "P", "P", "P", "P", "Ga", "Ga", "Ga", "Ga", "Ga", "Ga", "P", "P", "P", "P", "P", "P", "In", "In", "In", "In", "In", "In", "P", "P", "P", "P", "P", "P", "Ga", "Ga", "Ga", "Ga", "Ga", "Ga", "P", "P", "P", "P", "P", "P", "In", "In", "In", "In", "In", "In", "P", "P", "P", "P", "P", "P", "Ga", "Ga", "Ga", "Ga", "Ga", "Ga", "P", "P", "P", "P", "P", "P", "In", "In", "In", "In", "In", "In", "P", "P", "P", "P", "P", "P", "Ga", "Ga", "Ga", "Ga", "Ga", "Ga", "P", "P", "P", "P", "P", "P", "In", "In", "In", "In", "In", "In", "Au", "Au", "Au", "Au", "Cu", "Au", "Au", "Cu", "Cu", "Cu", "Au", "Cu", "Cu", "Cu", "Cu", "Cu", "Cu", "Cu", "Cu", "Cu", "Cu", "Cu", "Cu", "Cu", "Au", "Au", "Au", "Au", "Au", "Cu", "Cu", "Cu", "Cu", "Cu", "Cu", "Cu", "Cu", "Cu", "Cu", "Cu", "Cu", "Cu", "Cu", "Cu", "Cu", "Cu", "Cu", "Au", "Au", "Au", "Au", "Au", "Cu", "Cu", "Cu", "Cu", "Cu", "Cu", "Cu", "Cu", "Cu", "Cu", "Cu", "Cu", "Cu", "Cu", "Cu", "Au", "Au", "Au", "Au", "Au", "Cu", "Cu", "Cu", "Cu", "Cu", "Cu", "Cu", "Cu", "Cu", "Cu"], "cartesian_positions_angstrom": [[-1.948, 2.734, -15.113], [-1.123, 9.134, -15.106], [-3.547, 13.953, -15.099], [-3.077, 5.195, -15.088], [-5.492, 9.964, -15.064], [-4.291, 7.607, -15.064], [3.268, 8.321, -15.051], [0.026, 6.677, -15.045], [-2.362, 11.558, -15.071], [1.267, 4.287, -14.983], [-0.204, 11.223, -13.902], [1.128, 8.624, -13.858], [-5.302, 5.556, -13.84], [-6.606, 8.0, -13.75], [2.255, 6.301, -13.693], [-4.43, 11.957, -13.694], [0.133, 2.252, -13.656], [-2.102, 7.14, -13.654], [-0.947, 4.742, -13.646], [-3.209, 9.664, -13.619], [-5.542, 10.002, -12.458], [-2.304, 2.511, -12.452], [-3.435, 14.03, -12.449], [-0.819, 9.347, -12.411], [-4.412, 7.519, -12.346], [-3.26, 5.05, -12.358], [0.158, 6.841, -12.256], [1.105, 4.329, -12.152], [-1.988, 11.762, -12.079], [3.032, 8.211, -12.024], [-2.349, 7.951, -11.443], [-1.058, 4.05, -11.357], [-6.527, 7.94, -11.342], [-4.549, 12.163, -11.016], [1.99, 6.279, -10.07], [-2.031, 13.712, -9.972], [2.062, 9.814, -9.944], [-2.045, 10.104, -9.918], [-1.946, 5.98, -9.799], [-6.09, 10.151, -9.756], [0.013, 9.998, -8.408], [-4.032, 14.02, -8.366], [-4.041, 5.941, -8.377], [0.085, 6.06, -8.319], [-4.008, 9.998, -8.308], [-0.061, 2.026, -8.247], [-4.001, 3.976, -7.044], [-4.004, 7.966, -7.042], [-4.029, 12.03, -7.024], [0.031, -0.016, -7.009], [-0.004, 4.054, -7.0], [0.016, 8.032, -7.024], [-2.007, 12.001, -5.732], [-5.98, 7.995, -5.71], [-6.008, 12.006, -5.701], [2.016, 8.011, -5.712], [-2.017, 4.012, -5.716], [-1.995, 7.999, -5.732], [-2.001, 10.005, -4.164], [-6.003, 6.003, -4.164], [-6.003, 10.005, -4.164], [2.001, 6.003, -4.164], [-2.001, 2.001, -4.164], [-2.001, 6.003, -4.164], [0.0, 10.005, -2.616], [-4.002, 6.003, -2.616], [-4.002, 10.005, -2.616], [-4.002, 14.007, -2.616], [0.0, 2.001, -2.616], [0.0, 6.003, -2.616], [-4.002, 4.002, -1.308], [-4.002, 8.004, -1.308], [-4.002, 12.006, -1.308], [0.0, 0.0, -1.308], [0.0, 4.002, -1.308], [0.0, 8.004, -1.308], [-2.001, 12.006, 0.0], [-6.003, 8.004, 0.0], [-6.003, 12.006, 0.0], [2.001, 8.004, 0.0], [-2.001, 4.002, 0.0], [-2.001, 8.004, 0.0], [-2.001, 10.005, 1.549], [-6.003, 6.003, 1.549], [-6.003, 10.005, 1.549], [2.001, 6.003, 1.549], [-2.001, 2.001, 1.549], [-2.001, 6.003, 1.549], [0.0, 10.005, 3.098], [-4.002, 6.003, 3.098], [-4.002, 10.005, 3.098], [-4.002, 14.007, 3.098], [0.0, 2.001, 3.098], [0.0, 6.003, 3.098], [-4.002, 4.002, 4.406], [-4.002, 8.004, 4.406], [-4.002, 12.006, 4.406], [0.0, 0.0, 4.406], [0.0, 4.002, 4.406], [0.0, 8.004, 4.406], [-2.001, 11.981, 5.703], [-6.004, 8.017, 5.713], [-6.006, 11.984, 5.703], [2.005, 8.02, 5.711], [-2.001, 3.985, 5.717], [-1.999, 8.008, 5.712], [2.002, 5.997, 7.219], [-2.002, 13.995, 7.224], [-2.005, 5.999, 7.249], [-2.006, 9.998, 7.288], [-6.013, 10.008, 7.298], [-1.99, 2.0, 7.305], [-4.005, 13.959, 8.754], [0.016, 5.994, 8.773], [-4.018, 6.014, 8.776], [-0.006, 10.005, 8.849], [-4.007, 10.003, 8.856], [0.006, 1.985, 8.884], [-4.017, 15.896, 10.102], [-0.017, 7.962, 10.109], [-3.99, 4.045, 10.113], [-4.066, 7.982, 10.131], [0.031, 4.051, 10.148], [-3.976, 12.024, 10.144], [-2.053, 7.872, 11.403], [1.982, 7.919, 11.408], [-1.99, 4.12, 11.426], [-1.959, 12.137, 11.456], [-6.058, 7.881, 11.473], [-5.936, 12.019, 11.52], [-1.933, 9.986, 12.71], [-1.603, 2.026, 12.758], [-6.727, 9.883, 12.875], [1.942, 6.035, 13.16], [-2.121, 5.991, 13.212], [-5.856, 6.036, 13.294], [-4.64, 11.448, 13.895], [0.26, 9.404, 14.324], [0.03, 5.726, 15.054], [3.47, 7.334, 15.117], [-1.599, 7.87, 15.127], [-5.407, 8.913, 15.171], [-2.986, 4.101, 15.181], [-4.054, 6.563, 15.188], [1.075, 3.217, 15.271], [-3.272, 13.065, 15.286], [-2.274, 10.524, 15.295], [-1.405, 1.851, 15.335], [2.311, 5.317, 16.379], [1.17, 7.772, 16.386], [-4.482, 10.966, 16.547], [-6.352, 6.97, 16.565], [-1.176, 12.546, 16.593], [-2.045, 6.037, 16.672], [-3.332, 8.57, 16.693], [-0.856, 3.836, 16.707], [0.486, 1.208, 16.714], [-0.07, 10.255, 16.729], [3.3, 7.292, 17.863], [0.247, 5.798, 17.867], [-1.017, 8.131, 17.86], [-3.457, 12.965, 17.906], [2.184, 9.712, 17.934], [1.378, 3.369, 17.936], [-4.235, 6.527, 17.981], [-2.27, 10.552, 17.958], [-3.044, 4.128, 17.989], [-5.403, 8.962, 17.992], [-0.036, 10.117, 19.302], [1.156, 7.744, 19.271], [-6.458, 6.952, 19.278], [-1.261, 12.547, 19.301], [-0.829, 3.735, 19.308], [0.374, 1.348, 19.307], [-3.196, 8.531, 19.312], [-2.004, 6.145, 19.292], [2.374, 5.345, 19.283], [-4.434, 10.96, 19.287], [2.164, 9.739, 20.652], [-4.234, 6.54, 20.65], [1.373, 3.34, 20.648], [-1.021, 8.136, 20.628], [-3.441, 12.952, 20.634], [-3.037, 4.137, 20.649], [-5.422, 8.944, 20.655], [0.181, 5.737, 20.635], [-2.233, 10.547, 20.646], [3.36, 7.347, 20.626], [-1.237, 12.55, 21.994], [-0.031, 10.133, 21.997], [0.373, 1.337, 22.0], [-6.436, 6.951, 21.993], [-2.019, 6.134, 21.988], [-0.828, 3.734, 22.004], [-4.433, 10.956, 21.996], [-3.222, 8.544, 21.994], [1.165, 7.734, 22.002], [2.365, 5.345, 21.996], [-3.021, 4.135, 23.334], [-5.418, 8.954, 23.352], [0.159, 5.726, 23.373], [-2.238, 10.543, 23.332], [3.362, 7.347, 23.338], [-4.216, 6.548, 23.339], [1.373, 3.34, 23.356], [-1.036, 8.124, 23.344], [-3.44, 12.965, 23.343], [2.176, 9.729, 23.361], [-6.42, 6.973, 24.687], [-1.236, 12.557, 24.657], [-0.821, 3.72, 24.733], [0.385, 1.349, 24.726], [-3.218, 8.542, 24.709], [-2.012, 6.122, 24.724], [2.346, 5.353, 24.7], [-4.416, 10.971, 24.699], [-0.037, 10.118, 24.67], [1.132, 7.716, 24.73]]}, "structure_relaxed_in_r2scan": {"lattice_angstrom": [[4.002, 8.004, 0.0], [-8.004, 8.004, 0.0], [-1.092, 1.406, 41.113]], "species": ["Au", "Au", "Au", "Cu", "Cu", "Au", "Cu", "Cu", "Cu", "Au", "Cu", "Cu", "Cu", "Cu", "Cu", "Cu", "Cu", "Cu", "Cu", "Cu", "Au", "Cu", "Cu", "Cu", "Cu", "Au", "Au", "Cu", "Au", "Au", "P", "P", "P", "Au", "In", "In", "In", "In", "In", "In", "P", "P", "P", "P", "P", "P", "Ga", "Ga", "Ga", "Ga", "Ga", "Ga", "P", "P", "P", "P", "P", "P", "In", "In", "In", "In", "In", "In", "P", "P", "P", "P", "P", "P", "Ga", "Ga", "Ga", "Ga", "Ga", "Ga", "P", "P", "P", "P", "P", "P", "In", "In", "In", "In", "In", "In", "P", "P", "P", "P", "P", "P", "Ga", "Ga", "Ga", "Ga", "Ga", "Ga", "P", "P", "P", "P", "P", "P", "In", "In", "In", "In", "In", "In", "P", "P", "P", "P", "P", "P", "Ga", "Ga", "Ga", "Ga", "Ga", "Ga", "P", "P", "P", "P", "P", "P", "In", "In", "In", "In", "In", "In", "Au", "Au", "Au", "Au", "Cu", "Au", "Au", "Cu", "Cu", "Cu", "Au", "Cu", "Cu", "Cu", "Cu", "Cu", "Cu", "Cu", "Cu", "Cu", "Cu", "Cu", "Cu", "Cu", "Au", "Au", "Au", "Au", "Au", "Cu", "Cu", "Cu", "Cu", "Cu", "Cu", "Cu", "Cu", "Cu", "Cu", "Cu", "Cu", "Cu", "Cu", "Cu", "Cu", "Cu", "Cu", "Au", "Au", "Au", "Au", "Au", "Cu", "Cu", "Cu", "Cu", "Cu", "Cu", "Cu", "Cu", "Cu", "Cu", "Cu", "Cu", "Cu", "Cu", "Cu", "Au", "Au", "Au", "Au", "Au", "Cu", "Cu", "Cu", "Cu", "Cu", "Cu", "Cu", "Cu", "Cu", "Cu"], "cartesian_positions_angstrom": [[-1.962, 2.723, -15.132], [-1.137, 9.133, -15.116], [-3.552, 13.941, -15.109], [-3.089, 5.194, -15.089], [-5.504, 9.965, -15.084], [-4.292, 7.612, -15.055], [3.258, 8.308, -15.05], [0.018, 6.671, -15.049], [-2.365, 11.553, -15.072], [1.246, 4.275, -14.984], [-0.202, 11.211, -13.895], [1.108, 8.632, -13.86], [-5.313, 5.566, -13.846], [-6.609, 7.986, -13.764], [2.258, 6.285, -13.71], [-4.444, 11.946, -13.73], [0.12, 2.243, -13.691], [-2.111, 7.144, -13.643], [-0.969, 4.724, -13.654], [-3.225, 9.665, -13.636], [-5.572, 9.997, -12.486], [-2.278, 2.506, -12.468], [-3.435, 14.038, -12.468], [-0.862, 9.342, -12.428], [-4.395, 7.509, -12.346], [-3.292, 5.035, -12.348], [0.159, 6.835, -12.282], [1.057, 4.33, -12.164], [-2.013, 11.767, -12.095], [3.022, 8.215, -12.042], [-2.331, 7.922, -11.409], [-1.109, 4.082, -11.344], [-6.526, 7.944, -11.352], [-4.6, 12.183, -11.085], [1.985, 6.297, -10.088], [-2.061, 13.704, -9.982], [2.091, 9.818, -9.948], [-2.02, 10.097, -9.934], [-1.948, 5.982, -9.757], [-6.035, 10.141, -9.765], [0.034, 9.998, -8.407], [-4.037, 14.027, -8.354], [-4.06, 5.943, -8.374], [0.102, 6.057, -8.308], [-3.974, 9.99, -8.298], [-0.024, 2.028, -8.26], [-4.002, 3.971, -7.042], [-3.998, 7.961, -7.035], [-4.023, 12.032, -7.024], [0.04, -0.012, -7.006], [0.004, 4.05, -6.999], [0.024, 8.036, -7.02], [-2.005, 12.002, -5.728], [-5.976, 8.0, -5.707], [-6.005, 12.005, -5.701], [2.024, 8.014, -5.711], [-2.011, 4.012, -5.72], [-1.989, 7.999, -5.729], [-2.001, 10.005, -4.164], [-6.003, 6.003, -4.164], [-6.003, 10.005, -4.164], [2.001, 6.003, -4.164], [-2.001, 2.001, -4.164], [-2.001, 6.003, -4.164], [0.0, 10.005, -2.616], [-4.002, 6.003, -2.616], [-4.002, 10.005, -2.616], [-4.002, 14.007, -2.616], [0.0, 2.001, -2.616], [0.0, 6.003, -2.616], [-4.002, 4.002, -1.308], [-4.002, 8.004, -1.308], [-4.002, 12.006, -1.308], [0.0, 0.0, -1.308], [0.0, 4.002, -1.308], [0.0, 8.004, -1.308], [-2.001, 12.006, 0.0], [-6.003, 8.004, 0.0], [-6.003, 12.006, 0.0], [2.001, 8.004, 0.0], [-2.001, 4.002, 0.0], [-2.001, 8.004, 0.0], [-2.001, 10.005, 1.549], [-6.003, 6.003, 1.549], [-6.003, 10.005, 1.549], [2.001, 6.003, 1.549], [-2.001, 2.001, 1.549], [-2.001, 6.003, 1.549], [0.0, 10.005, 3.098], [-4.002, 6.003, 3.098], [-4.002, 10.005, 3.098], [-4.002, 14.007, 3.098], [0.0, 2.001, 3.098], [0.0, 6.003, 3.098], [-4.002, 4.002, 4.406], [-4.002, 8.004, 4.406], [-4.002, 12.006, 4.406], [0.0, 0.0, 4.406], [0.0, 4.002, 4.406], [0.0, 8.004, 4.406], [-2.001, 11.983, 5.704], [-6.004, 8.016, 5.713], [-6.007, 11.985, 5.706], [2.004, 8.022, 5.71], [-2.003, 3.986, 5.716], [-2.0, 8.01, 5.71], [1.998, 5.999, 7.219], [-2.003, 13.994, 7.225], [-2.009, 6.001, 7.245], [-2.004, 9.998, 7.287], [-6.015, 10.005, 7.296], [-1.991, 2.0, 7.302], [-4.01, 13.951, 8.751], [0.009, 6.007, 8.767], [-4.019, 6.013, 8.774], [-0.005, 10.002, 8.848], [-4.005, 10.002, 8.848], [0.003, 1.986, 8.876], [-4.021, 15.897, 10.089], [-0.025, 7.965, 10.12], [-3.986, 4.04, 10.107], [-4.071, 7.982, 10.122], [0.025, 4.059, 10.13], [-3.981, 12.017, 10.144], [-2.069, 7.874, 11.409], [1.985, 7.906, 11.397], [-1.983, 4.124, 11.411], [-1.957, 12.146, 11.434], [-6.069, 7.898, 11.449], [-5.954, 12.017, 11.501], [-1.991, 9.997, 12.719], [-1.624, 2.019, 12.75], [-6.726, 9.886, 12.889], [1.944, 6.016, 13.172], [-2.084, 5.991, 13.22], [-5.877, 6.052, 13.275], [-4.6, 11.38, 13.912], [0.226, 9.542, 14.313], [0.036, 5.727, 15.081], [3.475, 7.313, 15.134], [-1.499, 7.896, 15.167], [-5.403, 8.901, 15.183], [-2.986, 4.132, 15.213], [-4.079, 6.548, 15.203], [1.102, 3.216, 15.286], [-3.28, 13.049, 15.29], [-2.275, 10.511, 15.327], [-1.429, 1.835, 15.34], [2.302, 5.323, 16.419], [1.168, 7.789, 16.4], [-4.476, 10.965, 16.576], [-6.348, 6.961, 16.574], [-1.194, 12.545, 16.616], [-2.04, 6.054, 16.68], [-3.315, 8.543, 16.699], [-0.85, 3.825, 16.714], [0.472, 1.211, 16.714], [-0.057, 10.26, 16.764], [3.312, 7.296, 17.877], [0.236, 5.795, 17.892], [-1.014, 8.135, 17.872], [-3.457, 12.97, 17.918], [2.194, 9.711, 17.954], [1.373, 3.36, 17.946], [-4.233, 6.525, 17.99], [-2.268, 10.547, 17.984], [-3.041, 4.138, 18.0], [-5.4, 8.954, 17.99], [-0.026, 10.115, 19.312], [1.157, 7.741, 19.286], [-6.459, 6.954, 19.281], [-1.264, 12.548, 19.31], [-0.828, 3.738, 19.321], [0.383, 1.347, 19.32], [-3.197, 8.53, 19.328], [-2.0, 6.15, 19.298], [2.371, 5.349, 19.278], [-4.434, 10.959, 19.289], [2.169, 9.74, 20.649], [-4.232, 6.545, 20.644], [1.377, 3.346, 20.648], [-1.022, 8.135, 20.624], [-3.444, 12.95, 20.642], [-3.037, 4.141, 20.648], [-5.417, 8.947, 20.652], [0.18, 5.733, 20.644], [-2.231, 10.549, 20.656], [3.356, 7.347, 20.629], [-1.234, 12.557, 21.99], [-0.026, 10.132, 21.986], [0.375, 1.34, 21.995], [-6.438, 6.955, 21.981], [-2.025, 6.128, 21.985], [-0.83, 3.733, 22.004], [-4.43, 10.957, 22.0], [-3.216, 8.544, 21.997], [1.162, 7.735, 21.998], [2.367, 5.344, 21.986], [-3.026, 4.129, 23.32], [-5.415, 8.955, 23.34], [0.156, 5.731, 23.364], [-2.231, 10.551, 23.324], [3.366, 7.353, 23.328], [-4.223, 6.557, 23.328], [1.37, 3.341, 23.344], [-1.036, 8.121, 23.331], [-3.433, 12.974, 23.338], [2.176, 9.727, 23.356], [-6.419, 6.982, 24.676], [-1.239, 12.568, 24.648], [-0.821, 3.713, 24.717], [0.39, 1.352, 24.718], [-3.219, 8.544, 24.703], [-2.022, 6.134, 24.716], [2.344, 5.36, 24.67], [-4.42, 10.98, 24.683], [-0.038, 10.11, 24.655], [1.134, 7.712, 24.718]]}}, {"contact_face": "(100)", "contact_strains_percent": [-4.2, -4.2], "area_angstrom2": 64.1, "formula": "Au20Cu49Ga16In20P32", "electron_barrier_eV": 1.06, "hole_barrier_eV": 0.67, "interface_energy_J_per_m2": 0.74, "k_mesh": [4, 4, 1], "largest_force_eV_per_angstrom": 0.048, "relaxation_settled": true, "thickest_mixed_layer_angstrom": 0.0, "contact_atoms": 69, "contact_atoms_over_3.6_angstrom_from_the_semiconductors": 50, "structure_from_the_learned_potential": {"lattice_angstrom": [[8.004, 0.0, 0.0], [0.0, 8.004, 0.0], [-2.798, 2.934, 39.145]], "species": ["Cu", "Cu", "Cu", "Cu", "Cu", "Cu", "Cu", "Cu", "Cu", "Cu", "Cu", "Cu", "Cu", "Cu", "Au", "Au", "Cu", "Au", "Au", "Au", "In", "In", "In", "In", "P", "P", "P", "P", "Ga", "Ga", "Ga", "Ga", "P", "P", "P", "P", "In", "In", "In", "In", "P", "P", "P", "P", "Ga", "Ga", "Ga", "Ga", "P", "P", "P", "P", "In", "In", "In", "In", "P", "P", "P", "P", "Ga", "Ga", "Ga", "Ga", "P", "P", "P", "P", "In", "In", "In", "In", "P", "P", "P", "P", "Ga", "Ga", "Ga", "Ga", "P", "P", "P", "P", "In", "In", "In", "In", "Au", "Au", "Au", "Au", "Cu", "Au", "Cu", "Cu", "Cu", "Cu", "Cu", "Cu", "Cu", "Cu", "Cu", "Cu", "Cu", "Cu", "Cu", "Cu", "Au", "Cu", "Au", "Cu", "Au", "Cu", "Au", "Cu", "Au", "Cu", "Cu", "Cu", "Cu", "Cu", "Cu", "Cu", "Cu", "Cu", "Cu", "Cu", "Au", "Cu", "Au", "Cu", "Au", "Cu", "Au", "Cu", "Au"], "cartesian_positions_angstrom": [[6.062, -0.0, -14.209], [2.061, 4.005, -14.187], [0.486, 7.242, -14.173], [3.633, 0.765, -14.168], [1.25, 1.598, -14.162], [2.874, 6.412, -14.161], [4.468, 3.218, -14.139], [7.648, 4.787, -14.14], [6.878, 2.448, -14.131], [5.245, 5.56, -14.13], [1.262, 5.63, -12.428], [2.857, 2.379, -12.412], [7.688, 0.862, -12.31], [4.44, 7.146, -12.297], [5.247, 1.526, -12.231], [6.882, 6.479, -12.229], [6.056, 4.005, -12.082], [0.501, 3.257, -12.047], [3.611, 4.758, -12.036], [2.06, 0.002, -11.949], [2.0, 1.941, -9.95], [2.008, 6.074, -9.948], [5.918, 5.622, -9.874], [6.074, 2.43, -9.85], [7.984, 5.971, -8.377], [4.015, 2.041, -8.367], [0.038, 1.988, -8.327], [3.964, 6.026, -8.321], [-0.008, -0.032, -7.039], [0.031, 4.0, -7.016], [4.015, 8.044, -7.032], [3.98, 4.014, -7.01], [6.007, -0.0, -5.721], [6.009, 4.002, -5.726], [2.002, 8.004, -5.726], [2.003, 4.003, -5.696], [6.003, 6.003, -4.164], [6.003, 2.001, -4.164], [2.001, 6.003, -4.164], [2.001, 2.001, -4.164], [8.004, 6.003, -2.616], [0.0, 2.001, -2.616], [4.002, 6.003, -2.616], [4.002, 2.001, -2.616], [0.0, 0.0, -1.308], [0.0, 4.002, -1.308], [4.002, 8.004, -1.308], [4.002, 4.002, -1.308], [6.003, 0.0, 0.0], [6.003, 4.002, 0.0], [2.001, 8.004, 0.0], [2.001, 4.002, 0.0], [6.003, 6.003, 1.549], [6.003, 2.001, 1.549], [2.001, 6.003, 1.549], [2.001, 2.001, 1.549], [8.004, 6.003, 3.098], [0.0, 2.001, 3.098], [4.002, 6.003, 3.098], [4.002, 2.001, 3.098], [0.0, 0.0, 4.406], [0.0, 4.002, 4.406], [4.002, 8.004, 4.406], [4.002, 4.002, 4.406], [6.0, -0.013, 5.712], [6.001, 4.006, 5.712], [2.004, 7.987, 5.701], [2.005, 4.002, 5.703], [2.023, 1.991, 7.236], [5.991, 1.998, 7.252], [1.986, 5.996, 7.269], [5.996, 6.0, 7.289], [0.016, 1.982, 8.757], [3.978, 5.999, 8.83], [3.999, 1.99, 8.818], [8.002, 5.989, 8.838], [0.016, 3.936, 10.096], [0.033, 0.032, 10.107], [3.966, 3.996, 10.132], [3.99, 7.996, 10.147], [5.996, 3.929, 11.387], [6.03, 7.995, 11.415], [1.978, 3.963, 11.48], [1.999, 0.069, 11.484], [6.592, 5.942, 12.794], [1.693, 6.031, 12.978], [5.854, 1.972, 13.019], [1.837, 2.039, 13.218], [7.68, 2.849, 14.966], [3.856, 1.355, 14.992], [0.851, 0.028, 15.064], [2.514, 4.299, 15.085], [0.099, 5.455, 15.09], [5.568, 6.136, 15.225], [5.064, 3.615, 15.228], [3.139, 6.853, 15.244], [6.352, 0.615, 15.324], [6.58, 4.506, 17.04], [1.609, 6.123, 17.057], [7.27, 6.994, 17.07], [4.774, 7.766, 17.095], [2.427, 0.529, 17.104], [0.913, 3.735, 17.102], [4.039, 5.254, 17.103], [3.286, 2.876, 17.121], [5.673, 2.148, 17.13], [0.054, 1.369, 17.157], [0.064, 5.344, 19.062], [5.667, 6.13, 19.024], [4.874, 3.73, 19.083], [2.464, 4.528, 19.081], [1.664, 2.131, 19.076], [7.276, 2.945, 19.09], [6.46, 0.534, 19.08], [4.056, 1.326, 19.096], [3.258, 6.922, 19.066], [0.864, 7.733, 19.083], [7.26, 6.933, 21.034], [6.463, 4.544, 21.034], [4.067, 5.338, 21.032], [3.262, 2.935, 21.056], [0.866, 3.741, 21.052], [0.063, 1.33, 21.045], [5.663, 2.131, 21.048], [4.867, 7.726, 21.035], [2.465, 0.527, 21.049], [1.663, 6.132, 21.047], [0.059, 5.337, 23.024], [5.663, 6.137, 23.004], [4.862, 3.739, 23.009], [2.463, 4.545, 23.02], [1.667, 2.131, 23.014], [7.266, 2.936, 22.996], [6.468, 0.532, 23.022], [4.068, 1.322, 23.016], [3.265, 6.936, 23.027], [0.865, 7.735, 23.007]]}, "structure_relaxed_in_r2scan": {"lattice_angstrom": [[8.004, 0.0, 0.0], [0.0, 8.004, 0.0], [-2.773, 2.92, 39.23]], "species": ["Cu", "Cu", "Cu", "Cu", "Cu", "Cu", "Cu", "Cu", "Cu", "Cu", "Cu", "Cu", "Cu", "Cu", "Au", "Au", "Cu", "Au", "Au", "Au", "In", "In", "In", "In", "P", "P", "P", "P", "Ga", "Ga", "Ga", "Ga", "P", "P", "P", "P", "In", "In", "In", "In", "P", "P", "P", "P", "Ga", "Ga", "Ga", "Ga", "P", "P", "P", "P", "In", "In", "In", "In", "P", "P", "P", "P", "Ga", "Ga", "Ga", "Ga", "P", "P", "P", "P", "In", "In", "In", "In", "P", "P", "P", "P", "Ga", "Ga", "Ga", "Ga", "P", "P", "P", "P", "In", "In", "In", "In", "Au", "Au", "Au", "Au", "Cu", "Au", "Cu", "Cu", "Cu", "Cu", "Cu", "Cu", "Cu", "Cu", "Cu", "Cu", "Cu", "Cu", "Cu", "Cu", "Au", "Cu", "Au", "Cu", "Au", "Cu", "Au", "Cu", "Au", "Cu", "Cu", "Cu", "Cu", "Cu", "Cu", "Cu", "Cu", "Cu", "Cu", "Cu", "Au", "Cu", "Au", "Cu", "Au", "Cu", "Au", "Cu", "Au"], "cartesian_positions_angstrom": [[6.054, 0.003, -14.228], [2.052, 4.006, -14.21], [0.474, 7.24, -14.192], [3.623, 0.782, -14.188], [1.236, 1.609, -14.176], [2.864, 6.42, -14.187], [4.46, 3.225, -14.162], [7.643, 4.789, -14.163], [6.868, 2.449, -14.163], [5.238, 5.569, -14.146], [1.249, 5.627, -12.411], [2.861, 2.394, -12.385], [7.67, 0.852, -12.298], [4.44, 7.167, -12.284], [5.24, 1.542, -12.256], [6.873, 6.472, -12.24], [6.056, 4.003, -12.095], [0.49, 3.246, -12.064], [3.616, 4.78, -12.073], [2.055, 0.007, -11.995], [1.966, 1.91, -9.953], [2.054, 6.085, -9.959], [5.942, 5.583, -9.882], [6.076, 2.389, -9.87], [8.015, 5.978, -8.385], [3.999, 2.038, -8.374], [0.023, 1.983, -8.308], [3.996, 6.022, -8.313], [-0.006, -0.039, -7.034], [0.032, 4.008, -7.02], [4.02, 8.046, -7.035], [3.979, 4.005, -7.013], [6.008, -0.0, -5.716], [6.008, 4.003, -5.727], [2.006, 8.003, -5.727], [2.003, 4.003, -5.695], [6.003, 6.003, -4.164], [6.003, 2.001, -4.164], [2.001, 6.003, -4.164], [2.001, 2.001, -4.164], [8.004, 6.003, -2.616], [0.0, 2.001, -2.616], [4.002, 6.003, -2.616], [4.002, 2.001, -2.616], [0.0, 0.0, -1.308], [0.0, 4.002, -1.308], [4.002, 8.004, -1.308], [4.002, 4.002, -1.308], [6.003, 0.0, 0.0], [6.003, 4.002, 0.0], [2.001, 8.004, 0.0], [2.001, 4.002, 0.0], [6.003, 6.003, 1.549], [6.003, 2.001, 1.549], [2.001, 6.003, 1.549], [2.001, 2.001, 1.549], [8.004, 6.003, 3.098], [0.0, 2.001, 3.098], [4.002, 6.003, 3.098], [4.002, 2.001, 3.098], [0.0, 0.0, 4.406], [0.0, 4.002, 4.406], [4.002, 8.004, 4.406], [4.002, 4.002, 4.406], [5.999, -0.008, 5.717], [6.0, 4.009, 5.72], [2.001, 7.993, 5.706], [2.003, 4.007, 5.709], [2.022, 1.995, 7.235], [5.986, 1.998, 7.256], [1.98, 6.002, 7.268], [5.991, 6.005, 7.287], [0.014, 1.985, 8.756], [3.972, 6.014, 8.827], [3.992, 1.999, 8.818], [7.996, 5.998, 8.837], [-0.002, 3.944, 10.09], [0.033, 0.037, 10.113], [3.944, 4.007, 10.119], [3.986, 8.009, 10.15], [5.972, 3.939, 11.37], [6.028, 8.034, 11.408], [1.954, 3.969, 11.461], [1.997, 0.086, 11.494], [6.504, 5.959, 12.794], [1.762, 6.032, 12.986], [5.84, 1.999, 13.031], [1.852, 2.062, 13.25], [7.672, 2.839, 14.959], [3.883, 1.366, 15.012], [0.861, -0.017, 15.074], [2.509, 4.306, 15.106], [0.088, 5.442, 15.054], [5.586, 6.144, 15.242], [5.047, 3.647, 15.202], [3.175, 6.86, 15.224], [6.376, 0.595, 15.29], [6.583, 4.5, 17.035], [1.624, 6.113, 17.04], [7.276, 6.98, 17.089], [4.795, 7.769, 17.096], [2.448, 0.519, 17.098], [0.901, 3.725, 17.095], [4.051, 5.252, 17.108], [3.286, 2.879, 17.133], [5.681, 2.151, 17.108], [0.057, 1.351, 17.143], [0.07, 5.34, 19.059], [5.671, 6.125, 19.04], [4.877, 3.727, 19.079], [2.46, 4.524, 19.091], [1.669, 2.124, 19.065], [7.28, 2.934, 19.092], [6.468, 0.528, 19.093], [4.069, 1.322, 19.101], [3.266, 6.913, 19.048], [0.878, 7.726, 19.097], [7.272, 6.924, 21.051], [6.472, 4.538, 21.049], [4.065, 5.33, 21.058], [3.269, 2.929, 21.073], [0.868, 3.733, 21.075], [0.067, 1.327, 21.071], [5.671, 2.127, 21.075], [4.869, 7.715, 21.056], [2.482, 0.529, 21.071], [1.68, 6.13, 21.078], [0.072, 5.335, 23.074], [5.672, 6.129, 23.033], [4.869, 3.734, 23.06], [2.467, 4.535, 23.062], [1.679, 2.125, 23.058], [7.274, 2.934, 23.04], [6.477, 0.524, 23.076], [4.082, 1.318, 23.058], [3.274, 6.929, 23.088], [0.876, 7.733, 23.042]]}}], "notes_on_the_results": {"notes": ["the search could add or remove atoms at the chemical potentials given, as if from a reservoir, and the interface energy includes what that gained; had the two crystals been their only source, with pure elements left over or the alloy's proportions shifted, the same cells would give 0.96 J/m², or less if those elements reacted in turn", "along (001) this ordered alloy is a stack of pure planes, and the search tried only three of each face's four endings, so which parent compound's layer meets the contact, and a surplus of up to a plane, may come from that limit or from only a slight preference"]}, "run_times": ["structure search with the learned potential PET-MAD, 2 runs (137 to 218 atoms): 871 to 1,660 s each on 16 vCPUs (AMD EPYC).", "r²SCAN relaxation in our DFT code (218 atoms): 177 s on 60 vCPUs (AMD EPYC).", "r²SCAN single point in our DFT code (218 atoms): 1,600 s on 60 vCPUs (AMD EPYC).", "r²SCAN relaxation in our DFT code (137 atoms): 182 s on 16 vCPUs (Intel Xeon).", "r²SCAN single point in our DFT code (137 atoms): 294 s on 16 vCPUs (AMD EPYC)."]}